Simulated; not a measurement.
{"formula": "Ag2MoI4O14", "space_group": "C2/c", "property": "relaxed structure and ground state", "method": {"name": "rVV10", "program": "VASP 6.6.1", "in_general": "The crystal is relaxed with density functional theory in VASP, a plane-wave PAW code, using rVV10, a nonlocal van der Waals functional, with spin. DFT starts from a learned potential's guess (PET-MAD or PET-OMat) where that lies near the starting structure, and from the starting structure too where the guess goes far. A few collinear magnetic orders are tried wherever a moment survives, and the relaxation keeps the starting symmetry unless such an order lowers it. All this is at 0 K, for perfectly ordered crystals, without zero-point energy, spin–orbit coupling or a Hubbard U. VASP gives the energies, forces and stresses, and our own optimiser moves the atoms and the cell, with the stress corrected for the finite cutoff."}, "values": {"volume_Å3_per_atom": 14.88, "density_g_per_cm3": 5.54, "formation_energy_eV_per_atom": -0.721, "band_gap_eV": 1.57, "least_direct_gap_eV": 1.68, "magnetic_order": "none"}, "structure": {"cell": {"a": 12.487, "b": 5.751, "c": 17.608, "beta": 98.67}, "sites": [["Ag", "8f", 0.169, 0.0029, 0.4607], ["Mo", "4e", 0, 0.9346, 0.25], ["I", "8f", 0.0461, 0.4167, 0.5896], ["I", "8f", 0.2148, 0.5021, 0.8256], ["O", "8f", 0.0143, 0.1441, 0.8591], ["O", "8f", 0.047, 0.3, 0.9983], ["O", "8f", 0.1122, 0.1204, 0.2538], ["O", "8f", 0.1171, 0.3619, 0.746], ["O", "8f", 0.1178, 0.3918, 0.3885], ["O", "8f", 0.1681, 0.2547, 0.5689], ["O", "8f", 0.2337, 0.2585, 0.1202]], "relaxed_in": "rVV10", "starting_structure": "a measured one from the Crystallography Open Database", "before_relaxation": {"space_group": "C2/c", "cell": {"a": 12.629, "b": 5.703, "c": 17.521, "beta": 99.78}, "sites": [["Ag", "8f", 0.1768, 0.0036, 0.461], ["Mo", "4e", 0, 0.9341, 0.25], ["I", "8f", 0.0413, 0.3962, 0.5886], ["I", "8f", 0.213, 0.4908, 0.8254], ["O", "8f", 0.0134, 0.1367, 0.8604], ["O", "8f", 0.0485, 0.3008, 0.9992], ["O", "8f", 0.1087, 0.1181, 0.2569], ["O", "8f", 0.1119, 0.3606, 0.7482], ["O", "8f", 0.127, 0.4086, 0.3911], ["O", "8f", 0.1612, 0.2468, 0.571], ["O", "8f", 0.2321, 0.2707, 0.1258]]}}, "measured": ["Measured at an unlisted temperature: a = 12.629 Å, b = 5.703 Å, c = 17.521 Å and β = 99.78° (Sun et al., Dalton Transactions, 2009; COD 7024506). The relaxed volume is 0.5% larger. In the measured cell, the relaxed fractional coordinates put every atom within 0.16 Å of its measured place. One I atom's 3 nearest O in the measured crystal lie at a mean of 1.85 Å, and in the relaxed one the same atoms lie at a mean of 1.93 Å. Either the calculation or the measurement may be at fault, since published coordinates are often much less sure than the cell."], "notes_on_the_results": {"notes": ["Relaxed Ag₂MoI₄O₁₄: space group C2/c, 42 atoms in the primitive cell, 14.88 Å³ per atom, 5.54 g/cm³", "Neighbours: Ag has 6 O at 2.40 to 2.60 Å [distorted AgO₆ trigonal prism]. Mo has 6 O (2 at 1.76, 2 at 1.95 and 2 at 2.25 Å) [MoO₆ octahedron, uneven bonds, angles 76 to 105°]. I1 has 5 O (3 at 1.87 to 2.01 and 2 at 2.29 to 2.41 Å). I2 has 3 O (1 at 1.84, 1 at 1.86 and 1 at 1.89 Å) [IO₃ trigonal pyramid]. O1 has 1 Mo at 1.95 Å, 1 I at 2.01 Å (Mo–O–I 130°) and 1 Ag at 2.57 Å. O2 and O5 have 2 I (1 at 1.86 to 1.91 and 1 at 2.29 to 2.41 Å) and 1 Ag at 2.47 to 2.60 Å. O3 has 1 Mo at 1.76 Å. O4 has 1 I at 1.89 Å and 1 Mo at 2.25 Å (I–O–Mo 130°). O6 has 1 I at 1.87 Å and 2 Ag at 2.40 and 2.58 Å. O7 has 1 I at 1.84 Å and 1 Ag at 2.45 Å (I–O–Ag 127°). The shortest Ag–Ag distance is 3.64 Å.", "Formation energy: −0.721 eV per atom, from fcc Ag (space group Fm-3m), bcc Mo (space group Im-3m), solid I₂ (space group Cmce) and O₂ molecules.", "Magnetism: no moments survive from a start with parallel spins.", "Band gap (rVV10): 1.57 eV, indirect, from the zone-boundary point k = (1, 0, 0) to the zone-boundary point k = (0.5, 0.5, 0). The least direct gap is 1.68 eV, at a point near k = (0.06, 0.45, 0.02). Here k is in the reciprocal axes of the conventional cell."]}, "run_times": {"this_calculation": ["The learned potential PET-MAD, first guess at the structure, which DFT may not use (42 atoms): 20 s on 4 vCPUs (AMD EPYC).", "VASP, rVV10 single point (42 atoms, 12 k-points, spin-polarised, light settings): 3.7 min on 32 vCPUs (AMD EPYC).", "The learned potential PET-OMat, finite-difference Hessian to precondition DFT's relaxation, 2 runs (42 atoms): 12 to 18 s each on 4 vCPUs (Intel Xeon).", "VASP, rVV10 relaxation, 2 runs (42 atoms): 17 min (12 k-points, 6 steps) and 21 min (36 k-points, 3 steps) on 32 vCPUs (AMD EPYC).", "VASP, rVV10 single point with band energies (42 atoms, 15 k-points, bands at 117 k-points): 37 min on 32 vCPUs (AMD EPYC).", "Together these used 42 vCPU-hours."]}}